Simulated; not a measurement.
{"formula": "Ba3Fe2PdO9", "space_group": "P-3m1", "property": "relaxed structure and formation energy", "method": {"name": "r²SCAN+U (U = 2.5 eV on Fe)", "program": "dft", "known_error": "On oxides and halides with a U in our tests, it missed measured formation enthalpies by 0.03 eV per atom and volumes by 1% on average. Its competing phases and elements may have used one too. Put on one zero, their energies agreed within 0.13 meV per atom in nine of ten, but about one magnetic run in fifty ended in another state."}, "notes": ["A learned potential took the relaxation's first steps, and DFT finished it. No distortion of lower symmetry was looked for, except any that an order of spins or orbitals brings, so the crystal may be unstable against one.", "The hull is built from a list of measured and predicted phases of these elements, in the same method. Most of those were relaxed by a learned potential and then loosely by DFT, which in a few left the potential's cell as it was.", "The energies of the metals with a U, and of O₂, F₂ and Cl₂, each have a shift that is fitted to measured formation enthalpies.", "The states at the Fermi level are averaged over about 0.1 eV.", "A label such as Ba1 counts that element's sites, in the structure's order.", "The formation energy is relative to bcc Ba, Fe's fitted energy, fcc Pd (ferromagnetic in r²SCAN, unlike the real metal; the moments lower that metal by about 10 meV per Pd atom) and O₂'s fitted energy.", "Our list of phases has no other structure of this formula, so none was compared.", "r²SCAN+U can choose the wrong magnetic order, or give one to a crystal that really has none."], "caution": "Some of these results are doubtful; see the notes after them.", "values": {"formation_energy_eV_per_atom": -1.982, "energy_above_hull_meV_per_atom": 74, "band_gap_eV": 0.0, "states_at_fermi_level_per_eV_per_atom": 0.6, "unenhanced_sommerfeld_coefficient_mJ_per_K2_per_mol_of_atoms": 1.42, "density_g_per_cm3": 6.73, "volume_Å3_per_atom": 12.74, "magnetic_order": "antiferromagnetic", "kind_of_order_is_decided_in_this_method": false, "net_moment_μB_per_formula_unit": 0.0, "dimensions_of_bonding": 3, "is_polar": false, "nearest_neighbours_Å": {"Fe–O": 1.98, "Pd–O": 2.02, "Ba–O": 2.82}, "neighbours": {"Ba1": "12 O at 2.82 Å [BaO₁₂ cuboctahedron]", "Ba2": "12 O (9 at 2.82 and 3 at 2.84 Å) [BaO₁₂ cuboctahedron]", "Fe": "6 O (3 at 1.98 and 3 at 1.99 Å) [FeO₆ octahedron]", "Pd": "6 O at 2.02 Å [PdO₆ octahedron]", "O1": "2 Fe at 1.98 Å (180° apart) and 4 Ba (2 at 2.82 and 2 at 2.84 Å)", "O2": "1 Fe at 1.99 Å, 1 Pd at 2.02 Å (Fe–O–Pd 179°) and 4 Ba at 2.82 Å"}, "shortest_distances_of_other_pairs_Å": {"Ba–Fe": 3.44, "Ba–Pd": 3.45, "Fe–Fe": 3.96, "Ba–Ba": 3.97}, "lowest_mixture_of_other_formulas": [{"formula": "BaFeO3", "space_group": "R3m", "share_of_atoms": 0.667, "formation_energy_eV_per_atom": -2.208}, {"formula": "BaPdO3", "space_group": "P6_3cm", "share_of_atoms": 0.333, "formation_energy_eV_per_atom": -1.752, "structure_is_by_analogy": true}], "energy_above_that_mixture_meV_per_atom": 74}, "structure": {"cell": {"a": 5.641, "c": 6.934}, "sites": [["Ba", "1a", 0, 0, 0], ["Ba", "2d", "1/3", "2/3", 0.3359], ["Fe", "2d", "1/3", "2/3", 0.8381], ["Pd", "1b", 0, 0, 0.5], ["O", "3e", 0.5, 0, 0], ["O", "6i", 0.1686, 0.8314, 0.6693]], "relaxed_in": "r²SCAN+U (U = 2.5 eV on Fe)", "before_relaxation": {"source": "a calculated one from the Alexandria database", "space_group": "P-3m1", "cell": {"a": 5.746, "c": 7.066}, "sites": [["Ba", "1a", 0, 0, 0], ["Ba", "2d", "1/3", "2/3", 0.3349], ["Fe", "2d", "1/3", "2/3", 0.8413], ["Pd", "1b", 0, 0, 0.5], ["O", "3e", 0.5, 0, 0], ["O", "6i", 0.1672, 0.8328, 0.668]]}}, "notes_on_the_results": {"notes": ["Through its 12 O, Ba1 shares faces with 6 Ba, 6 Fe and 2 Pd, and corners with 12 Ba. Through its 12 O, Ba2 shares faces with 6 Ba, 5 Fe and 3 Pd, and corners with 12 Ba. Through its 6 O, Fe shares faces with 8 Ba, and corners with 3 Fe (Fe–O–Fe 180°) and 3 Pd. Through its 6 O, Pd shares faces with 8 Ba, and corners with 6 Fe.", "The magnetic order is undecided, since the lowest states are too close to rank with confidence.", "Occupations of the d shells' natural orbitals, out of 1 for each spin, with U = 2.5 eV on Fe: Fe, majority 1.00 × 3, 0.91 × 2 and minority 0.26 × 2, 0.16 × 3.", "The electrons with a U may settle in several states, and this is the lowest that a search found in this cell.", "Its Fermi level lies about 0.8 eV below a gap of about 0.6 eV, with 4 holes between them for every 30 atoms.", "The crystal comes out as a metal with its U, which suits insulators: a U favours moments, and an order of charges or orbitals that would open a gap can be missed."]}, "run_times": {"relaxation_and_ground_state": ["The learned potential PET-OMat, first guess at the structure, which DFT may not use (15 atoms): 9 s on 4 vCPUs (AMD EPYC).", "r²SCAN+U single point, 9 runs: from 16 s (15 atoms, 144 k-points, light settings) to 38 s (15 atoms, 144 k-points, spin-polarised, light settings) on 4 vCPUs (AMD EPYC), summing to 3.7 min.", "r²SCAN+U single point, 18 runs (spin-polarised): from 10 s (15 atoms, 240 k-points, light settings) to 49 s (60 atoms, 60 k-points, light settings) on 16 vCPUs (AMD EPYC), summing to 6.5 min.", "r²SCAN+U search for the lowest filling of the orbitals, 2 runs (spin-polarised, light settings): 18 s (15 atoms, 18 k-points) and 38 s (30 atoms, 9 k-points) on 4 vCPUs (AMD EPYC).", "r²SCAN+U relaxation, 5 runs (spin-polarised): from 36 s (15 atoms, 288 k-points, 9 steps) to 64 s (30 atoms, 144 k-points, 5 steps) on 16 vCPUs (AMD EPYC), summing to 4.1 min.", "r²SCAN+U single point (15 atoms, 144 k-points, spin-polarised, light settings): 40 s on 4 vCPUs (AMD EPYC).", "r²SCAN+U single point (30 atoms, 72 k-points, spin-polarised, light settings): 19 s on 16 vCPUs (AMD EPYC).", "r²SCAN+U single point with band energies (30 atoms, 243 k-points, bands at 69 k-points, spin-polarised): 1.8 min on 16 vCPUs (AMD EPYC).", "Together these used 3.7 vCPU-hours."]}}